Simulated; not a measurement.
{"formula": "CuMg(SeO4)2", "space_group": "P2_1/c", "property": "infrared spectrum", "method": {"name": "r²SCAN, from the harmonic vibrations at Γ and the Born charges, with those charges from Berry phases, and with the electronic permittivity in HSE06", "program": "dft", "known_error": "In our tests of r²SCAN on 200 measured infrared and Raman lines of 41 crystals, half of the frequencies were within 1.6% and nine in ten within 7%, soft ones worst, but no intensity was compared with a measurement; none of those tests was on a magnet."}, "notes": ["In our tests HSE06's electronic permittivity was 5% below the measured one in MnO, and 7 to 25% below PBEsol+U's in four oxides.", "By symmetry, the optical modes are 15Ag + 15Bg, seen in Raman spectra alone; and 20Au + 19Bu, seen in infrared spectra alone.", "Only a few kinds of bond are examined in naming a mode's motion, so it may also stretch others.", "The lines are at their harmonic, transverse frequencies. Stability away from Γ wasn't calculated. Intensities are areas, averaged over directions and for a mole of the formula as it's written. A relative one has the largest as 100, and is null where symmetry forbids the line. Brackets give the direction of the field that is absorbed. Only the main shares of the kinetic energy are given.", "The remaining notes are on the crystal's structure and ground state.", "r²SCAN can choose the wrong magnetic order, or give one to a crystal that really has none."], "caution": "The crystal's structure or ground state is in some doubt; see the notes after the results.", "values": {"infrared_active_lines": 39, "strongest_line_cm-1": 761, "its_intensity_km_per_mol": 1136, "total_intensity_km_per_mol": 5964, "highest_polar_longitudinal_frequency_cm-1": 983, "lines": [{"frequency_cm-1": 63, "symmetry": "Au (∥ b)", "relative_intensity": 0, "raman_active": false, "kinetic_energy": "O 37%, Se 31%, Cu 28%"}, {"frequency_cm-1": 90, "symmetry": "Au (∥ b)", "relative_intensity": 2, "raman_active": false, "kinetic_energy": "Cu 64%, O 20%"}, {"frequency_cm-1": 103, "symmetry": "Bu (⊥ b)", "relative_intensity": 2, "raman_active": false, "kinetic_energy": "Cu 80%"}, {"frequency_cm-1": 106, "symmetry": "Ag", "relative_intensity": null, "raman_active": true, "kinetic_energy": "Se 57%, O 43%", "motion": "shifts SeO₄ groups"}, {"frequency_cm-1": 109, "symmetry": "Ag", "relative_intensity": null, "raman_active": true, "kinetic_energy": "O 55%, Se 45%", "motion": "shifts SeO₄ groups"}, {"frequency_cm-1": 123, "symmetry": "Au (∥ b)", "relative_intensity": 0, "raman_active": false, "kinetic_energy": "Se 50%, O 28%", "motion": "shifts SeO₄ groups"}, {"frequency_cm-1": 127, "symmetry": "Bu (⊥ b)", "relative_intensity": 1, "raman_active": false, "kinetic_energy": "O 74%, Se 19%", "motion": "turns SeO₄ groups"}, {"frequency_cm-1": 131, "symmetry": "Bg", "relative_intensity": null, "raman_active": true, "kinetic_energy": "Se 58%, O 42%", "motion": "shifts SeO₄ groups"}, {"frequency_cm-1": 138, "symmetry": "Bg", "relative_intensity": null, "raman_active": true, "kinetic_energy": "O 69%, Se 31%"}, {"frequency_cm-1": 140, "symmetry": "Au (∥ b)", "relative_intensity": 0, "raman_active": false, "kinetic_energy": "O 58%, Cu 30%"}, {"frequency_cm-1": 159, "symmetry": "Bu (⊥ b)", "relative_intensity": 0, "raman_active": false, "kinetic_energy": "O 52%, Se 31%"}, {"frequency_cm-1": 168, "symmetry": "Au (∥ b)", "relative_intensity": 1, "raman_active": false, "kinetic_energy": "O 58%, Cu 26%"}, {"frequency_cm-1": 174, "symmetry": "Bg", "relative_intensity": null, "raman_active": true, "kinetic_energy": "O 80%, Se 20%", "motion": "turns SeO₄ groups"}, {"frequency_cm-1": 175, "symmetry": "Bu (⊥ b)", "relative_intensity": 1, "raman_active": false, "kinetic_energy": "O 77%, Cu 16%", "motion": "turns SeO₄ groups"}, {"frequency_cm-1": 177, "symmetry": "Ag", "relative_intensity": null, "raman_active": true, "kinetic_energy": "Se 60%, O 40%", "motion": "shifts SeO₄ groups"}, {"frequency_cm-1": 188, "symmetry": "Ag", "relative_intensity": null, "raman_active": true, "kinetic_energy": "O 94%", "motion": "turns SeO₄ groups"}, {"frequency_cm-1": 191, "symmetry": "Bu (⊥ b)", "relative_intensity": 4, "raman_active": false, "kinetic_energy": "O 50%, Cu 36%"}, {"frequency_cm-1": 197, "symmetry": "Bg", "relative_intensity": null, "raman_active": true, "kinetic_energy": "Se 57%, O 43%", "motion": "shifts SeO₄ groups"}, {"frequency_cm-1": 212, "symmetry": "Bg", "relative_intensity": null, "raman_active": true, "kinetic_energy": "O 90%", "motion": "turns SeO₄ groups"}, {"frequency_cm-1": 216, "symmetry": "Ag", "relative_intensity": null, "raman_active": true, "kinetic_energy": "O 95%", "motion": "turns SeO₄ groups"}, {"frequency_cm-1": 217, "symmetry": "Bu (⊥ b)", "relative_intensity": 2, "raman_active": false, "kinetic_energy": "Cu 52%, O 25%"}, {"frequency_cm-1": 219, "symmetry": "Au (∥ b)", "relative_intensity": 2, "raman_active": false, "kinetic_energy": "O 70%, Mg 18%", "motion": "turns SeO₄ groups"}, {"frequency_cm-1": 224, "symmetry": "Au (∥ b)", "relative_intensity": 0, "raman_active": false, "kinetic_energy": "O 51%, Cu 39%"}, {"frequency_cm-1": 262, "symmetry": "Au (∥ b)", "relative_intensity": 25, "raman_active": false, "kinetic_energy": "Mg 57%, O 34%"}, {"frequency_cm-1": 263, "symmetry": "Bu (⊥ b)", "relative_intensity": 4, "raman_active": false, "kinetic_energy": "Mg 71%, O 21%"}, {"frequency_cm-1": 278, "symmetry": "Au (∥ b)", "relative_intensity": 4, "raman_active": false, "kinetic_energy": "O 72%, Cu 21%"}, {"frequency_cm-1": 281, "symmetry": "Bu (⊥ b)", "relative_intensity": 20, "raman_active": false, "kinetic_energy": "Mg 61%, O 31%"}, {"frequency_cm-1": 286, "symmetry": "Ag", "relative_intensity": null, "raman_active": true, "kinetic_energy": "O 98%", "motion": "turns SeO₄ groups"}, {"frequency_cm-1": 286, "symmetry": "Au (∥ b)", "relative_intensity": 6, "raman_active": false, "kinetic_energy": "Mg 54%, O 31%"}, {"frequency_cm-1": 291, "symmetry": "Bg", "relative_intensity": null, "raman_active": true, "kinetic_energy": "O 94%"}, {"frequency_cm-1": 314, "symmetry": "Bu (⊥ b)", "relative_intensity": 6, "raman_active": false, "kinetic_energy": "O 62%, Cu 19%"}, {"frequency_cm-1": 340, "symmetry": "Ag", "relative_intensity": null, "raman_active": true, "kinetic_energy": "O 88%", "motion": "bends SeO₄ groups"}, {"frequency_cm-1": 360, "symmetry": "Bu (⊥ b)", "relative_intensity": 13, "raman_active": false, "kinetic_energy": "O 60%, Mg 19%, Se 19%", "motion": "bends SeO₄ groups"}, {"frequency_cm-1": 372, "symmetry": "Au (∥ b)", "relative_intensity": 0, "raman_active": false, "kinetic_energy": "O 35%, Mg 34%, Se 26%"}, {"frequency_cm-1": 376, "symmetry": "Bg", "relative_intensity": null, "raman_active": true, "kinetic_energy": "O 82%, Se 18%", "motion": "bends SeO₄ groups"}, {"frequency_cm-1": 378, "symmetry": "Ag", "relative_intensity": null, "raman_active": true, "kinetic_energy": "O 76%, Se 24%", "motion": "bends SeO₄ groups"}, {"frequency_cm-1": 383, "symmetry": "Bu (⊥ b)", "relative_intensity": 12, "raman_active": false, "kinetic_energy": "O 59%, Se 22%", "motion": "bends SeO₄ groups"}, {"frequency_cm-1": 387, "symmetry": "Bg", "relative_intensity": null, "raman_active": true, "kinetic_energy": "O 97%", "motion": "bends SeO₄ groups"}, {"frequency_cm-1": 389, "symmetry": "Au (∥ b)", "relative_intensity": 8, "raman_active": false, "kinetic_energy": "O 53%, Mg 27%"}, {"frequency_cm-1": 394, "symmetry": "Au (∥ b)", "relative_intensity": 0, "raman_active": false, "kinetic_energy": "O 63%, Se 17%", "motion": "bends SeO₄ groups"}, {"frequency_cm-1": 397, "symmetry": "Bg", "relative_intensity": null, "raman_active": true, "kinetic_energy": "O 78%, Se 22%", "motion": "bends SeO₄ groups"}, {"frequency_cm-1": 398, "symmetry": "Ag", "relative_intensity": null, "raman_active": true, "kinetic_energy": "O 93%", "motion": "bends SeO₄ groups"}, {"frequency_cm-1": 402, "symmetry": "Bu (⊥ b)", "relative_intensity": 14, "raman_active": false, "kinetic_energy": "O 53%, Mg 31%", "motion": "stretches Mg–O"}, {"frequency_cm-1": 420, "symmetry": "Ag", "relative_intensity": null, "raman_active": true, "kinetic_energy": "O 91%", "motion": "bends SeO₄ groups"}, {"frequency_cm-1": 426, "symmetry": "Bg", "relative_intensity": null, "raman_active": true, "kinetic_energy": "O 96%", "motion": "bends SeO₄ groups"}, {"frequency_cm-1": 434, "symmetry": "Au (∥ b)", "relative_intensity": 2, "raman_active": false, "kinetic_energy": "O 61%, Mg 30%", "motion": "stretches Mg–O"}, {"frequency_cm-1": 436, "symmetry": "Bu (⊥ b)", "relative_intensity": 5, "raman_active": false, "kinetic_energy": "O 72%, Mg 16%", "motion": "stretches Cu–O and Mg–O"}, {"frequency_cm-1": 449, "symmetry": "Au (∥ b)", "relative_intensity": 15, "raman_active": false, "kinetic_energy": "O 80%", "motion": "bends SeO₄ groups"}, {"frequency_cm-1": 468, "symmetry": "Bu (⊥ b)", "relative_intensity": 17, "raman_active": false, "kinetic_energy": "O 70%, Mg 20%", "motion": "bends SeO₄ groups"}, {"frequency_cm-1": 496, "symmetry": "Ag", "relative_intensity": null, "raman_active": true, "kinetic_energy": "O 82%, Se 18%", "motion": "bends SeO₄ groups"}, {"frequency_cm-1": 517, "symmetry": "Bu (⊥ b)", "relative_intensity": 41, "raman_active": false, "kinetic_energy": "O 72%, Se 17%", "motion": "bends SeO₄ groups"}, {"frequency_cm-1": 521, "symmetry": "Bg", "relative_intensity": null, "raman_active": true, "kinetic_energy": "O 90%", "motion": "bends SeO₄ groups"}, {"frequency_cm-1": 552, "symmetry": "Au (∥ b)", "relative_intensity": 1, "raman_active": false, "kinetic_energy": "O 75%", "motion": "bends SeO₄ groups"}, {"frequency_cm-1": 757, "symmetry": "Ag", "relative_intensity": null, "raman_active": true, "kinetic_energy": "O 84%, Se 16%", "motion": "stretches Se–O antisymmetrically"}, {"frequency_cm-1": 761, "symmetry": "Au (∥ b)", "relative_intensity": 100, "raman_active": false, "kinetic_energy": "O 84%, Se 16%", "motion": "stretches Se–O antisymmetrically"}, {"frequency_cm-1": 776, "symmetry": "Bu (⊥ b)", "relative_intensity": 13, "raman_active": false, "kinetic_energy": "O 85%", "motion": "stretches Se–O antisymmetrically"}, {"frequency_cm-1": 808, "symmetry": "Bg", "relative_intensity": null, "raman_active": true, "kinetic_energy": "O 91%", "motion": "stretches Se–O"}, {"frequency_cm-1": 861, "symmetry": "Bu (⊥ b)", "relative_intensity": 74, "raman_active": false, "kinetic_energy": "O 88%", "motion": "stretches Se–O"}, {"frequency_cm-1": 864, "symmetry": "Ag", "relative_intensity": null, "raman_active": true, "kinetic_energy": "O 91%", "motion": "stretches Se–O"}, {"frequency_cm-1": 865, "symmetry": "Au (∥ b)", "relative_intensity": 13, "raman_active": false, "kinetic_energy": "O 87%", "motion": "stretches Se–O"}, {"frequency_cm-1": 880, "symmetry": "Bg", "relative_intensity": null, "raman_active": true, "kinetic_energy": "O 81%, Se 19%", "motion": "stretches Se–O antisymmetrically"}, {"frequency_cm-1": 884, "symmetry": "Ag", "relative_intensity": null, "raman_active": true, "kinetic_energy": "O 86%", "motion": "stretches Se–O"}, {"frequency_cm-1": 889, "symmetry": "Au (∥ b)", "relative_intensity": 11, "raman_active": false, "kinetic_energy": "O 88%", "motion": "stretches Se–O"}, {"frequency_cm-1": 891, "symmetry": "Bu (⊥ b)", "relative_intensity": 33, "raman_active": false, "kinetic_energy": "O 87%", "motion": "stretches Se–O"}, {"frequency_cm-1": 909, "symmetry": "Bg", "relative_intensity": null, "raman_active": true, "kinetic_energy": "O 85%, Se 15%", "motion": "stretches Se–O antisymmetrically"}, {"frequency_cm-1": 922, "symmetry": "Bu (⊥ b)", "relative_intensity": 66, "raman_active": false, "kinetic_energy": "O 83%, Se 16%", "motion": "stretches Se–O antisymmetrically"}, {"frequency_cm-1": 927, "symmetry": "Ag", "relative_intensity": null, "raman_active": true, "kinetic_energy": "O 83%, Se 17%", "motion": "stretches Se–O antisymmetrically"}, {"frequency_cm-1": 932, "symmetry": "Au (∥ b)", "relative_intensity": 2, "raman_active": false, "kinetic_energy": "O 82%, Se 18%", "motion": "stretches Se–O antisymmetrically"}, {"frequency_cm-1": 942, "symmetry": "Bg", "relative_intensity": null, "raman_active": true, "kinetic_energy": "O 82%, Se 18%", "motion": "stretches Se–O antisymmetrically"}]}, "structure": {"cell": {"a": 5.024, "b": 8.845, "c": 8.061, "beta": 122.52}, "sites": [["Cu", "2a", 0, 0, 0], ["Mg", "2d", 0.5, 0, 0.5], ["Se", "4e", 0.1857, 0.1834, 0.7257], ["O", "4e", 0.1515, 0.6352, 0.9676], ["O", "4e", 0.1784, 0.127, 0.2438], ["O", "4e", 0.2455, 0.1211, 0.9357], ["O", "4e", 0.4829, 0.1284, 0.7115]], "relaxed_in": "r²SCAN", "starting_structure": "a guess, made by putting other elements into another crystal's structure, and relaxing or resizing it with learned potentials"}, "ground_state": {"method": "r²SCAN", "program": "dft", "energy_above_hull_meV_per_atom": 0, "magnetic_order": "antiferromagnetic"}, "notes_on_the_results": {"notes": ["The Born charges, as means over directions and each element's atoms, are 2.18 for Cu, 2.36 for Mg, 3.73 for Se and −1.50 for O. A line's dipole needn't follow from the mean Born charges, since their principal values run from 1.55 to 2.57 for Cu and from −2.68 to −0.83 for O.", "The remaining notes are on the crystal's structure and ground state.", "Without a U, the gap in r²SCAN of a compound with moments on an open d shell can be several times too narrow."]}, "run_times": {"this_property": ["r²SCAN finite-difference Γ-point phonons with their ground state (24 atoms, 48 k-points, spin-polarised): 15 min on 16 vCPUs (AMD EPYC).", "r²SCAN single point with Berry-phase polarisation, 37 runs (24 atoms, 120 k-points, spin-polarised): 23 to 56 s each on 16 vCPUs, summing to 24 min.", "HSE06 single point (24 atoms, 20 k-points, spin-polarised): 50 s on 16 vCPUs (AMD EPYC).", "HSE06 DFPT permittivity and Born charges with their ground state (24 atoms, 20 k-points, further k-points of its own for the field's response, spin-polarised): 6.2 min on 32 vCPUs (AMD EPYC).", "Together these used 14 vCPU-hours."]}}